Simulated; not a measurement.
{"formula": "ZrSn2Se4", "space_group": "Pbam", "property": "Seebeck coefficient against doping and temperature", "of": {"carriers": "electrons"}, "method": {"name": "Boltzmann equation at a constant relaxation time, on HSE06's bands with spin–orbit coupling, as our own script fitted them to its levels and r²SCAN's", "program": "The DFT code and BoltzTraP2 26.3.1", "known_error": "In our tests on 16 doped crystals with gaps under 1 eV in r²SCAN, it missed 66 measured coefficients by 20 μV/K in the median, and nine in ten by under 70. Our checks add no k-points between the lines that a note describes, so a value can occasionally be off by several times what they show, above all where many bands cross near an edge, as in a supercell."}, "notes": ["Each mass is that of one parabolic band with as many electrons and the same conductivity or Seebeck coefficient. Those are of the electrons alone, and count the undoped crystal's own among them.", "While one sign of carrier conducts, the coefficient depends on how the relaxation time changes with energy, and not on its length. The second set of values has scattering in proportion to the density of states, which in doped crystals missed measurements by more, nearly always falling short, and sometimes had the wrong sign.", "The highest power factor is sought among the dopings of 10¹⁷ to 10²¹ per cm³ that give the coefficient the carriers' own sign, and leave the Fermi level within 0.5 eV of the gap.", "Doping only moves the Fermi level in the static crystal's bands, which is crude at 10²¹ per cm³. Phonon drag and polarons are left out, and whether the crystal can be so doped or so heated isn't calculated."], "caution": "Some of these results are doubtful; see the notes after them.", "values": {"net_doping_per_cm3": [1e+18, 1e+19, 1e+20, 1e+21], "seebeck_coefficient_microvolt_per_K": {"300 K": [-610, -412, -220, -34], "600 K": [-668, -470, -271, -74], "900 K": [-510, -497, -301, -104]}, "seebeck_coefficient_with_scattering_by_density_of_states_microvolt_per_K": {"300 K": [-568, -372, -197, -41], "600 K": [-662, -465, -270, -57], "900 K": [-337, -484, -291, -78]}, "seebeck_coefficient_by_axis_microvolt_per_K": {"a": {"300 K": [-565, -367, -168, null], "600 K": [-610, -414, -214, null], "900 K": [301, -437, -280, -158]}, "b": {"300 K": [-535, -337, -143, null], "600 K": [null, null, null, null], "900 K": [325, null, null, null]}, "c": {"300 K": [-614, -417, -224, -35], "600 K": [-672, -473, -274, -73], "900 K": [-613, -500, -302, -103]}}, "conductivity_over_relaxation_time_1e18_per_ohm_m_s": {"300 K": [0.042, 0.42, 4.2, 36], "600 K": [0.039, 0.39, 3.9, 34], "900 K": [0.047, 0.36, 3.5, 31]}, "conductivity_over_relaxation_time_by_axis_1e18_per_ohm_m_s": {"a": {"300 K": [0.0073, 0.073, 0.66, null], "600 K": [0.0044, 0.043, 0.4, null], "900 K": [0.011, 0.033, 0.31, 2.2]}, "b": {"300 K": [0.0032, 0.031, 0.25, null], "600 K": [null, null, null, null], "900 K": [0.0043, null, null, null]}, "c": {"300 K": [0.12, 1.2, 12, 110], "600 K": [0.11, 1.1, 11, 98], "900 K": [0.12, 1.0, 10, 89]}}, "undoped_seebeck_coefficient_microvolt_per_K": {"600 K": -1, "900 K": -31}, "undoped_seebeck_coefficient_with_scattering_by_density_of_states_microvolt_per_K": {"600 K": 470, "900 K": 225}, "undoped_seebeck_coefficient_by_axis_microvolt_per_K": {"a": {"600 K": 834, "900 K": 600}, "b": {"600 K": 847, "900 K": 617}, "c": {"600 K": -520, "900 K": -354}}, "undoped_conductivity_over_relaxation_time_1e18_per_ohm_m_s": {"600 K": 0.00074, "900 K": 0.03}, "undoped_conductivity_over_relaxation_time_by_axis_1e18_per_ohm_m_s": {"a": {"600 K": 0.00063, "900 K": 0.022}, "b": {"600 K": 0.00022, "900 K": 0.0084}, "c": {"600 K": 0.0014, "900 K": 0.06}}, "undoped_carriers_of_each_sign_per_cm3": {"600 K": 9100000000000000.0, "900 K": 4.2e+17}, "fermi_level_above_the_conduction_band_bottom_eV": {"300 K": [-0.12, -0.05, 0.01, 0.16], "600 K": [-0.29, -0.17, -0.04, 0.16], "900 K": [-0.46, -0.29, -0.11, 0.14]}, "conductivity_mass_in_electron_masses": {"300 K": [0.67, 0.67, 0.67, 0.79], "600 K": [0.72, 0.72, 0.73, 0.84], "900 K": [0.79, 0.79, 0.8, 0.91]}, "seebeck_mass_in_electron_masses": {"300 K": [2.5, 2.5, 2.4, 1.1], "600 K": [1.9, 1.9, 1.9, 1.3], "900 K": [1.6, 1.6, 1.6, 1.3]}, "highest_power_factor_over_relaxation_time_1e10_W_per_m_K2_s": {"300 K": 22, "600 K": 35, "900 K": 45}, "doping_at_that_power_factor_per_cm3": {"300 K": 2e+20, "600 K": 3e+20, "900 K": 4e+20}, "seebeck_coefficient_at_that_power_factor_microvolt_per_K": {"300 K": -164, "600 K": -182, "900 K": -185}, "gap_of_these_bands_eV": 0.99}, "structure": {"cell": {"a": 7.953, "b": 12.875, "c": 3.896}, "sites": [["Zr", "2a", 0, 0, 0], ["Sn", "4h", 0.1628, 0.3479, 0.5], ["Se", "4g", 0.1099, 0.8011, 0], ["Se", "4h", 0.2237, 0.0505, 0.5]], "relaxed_in": "r²SCAN+rVV10", "starting_structure": "a calculated one from the Alexandria database"}, "ground_state": {"method": "r²SCAN+rVV10", "program": "dft", "energy_above_hull_meV_per_atom": 38, "magnetic_order": "none"}, "notes_on_the_results": {"notes": ["The bands are r²SCAN's, corrected by a fit to HSE06's own levels at 38 k-points. Near the edges the fit misses a point that is left out of it by about 2 meV, on average.", "The bands have a gap of 0.99 eV, against a gap of 0.70 eV in r²SCAN with spin–orbit coupling. HSE06 was made self-consistent on a thin k-mesh, which can widen a narrow gap by about 0.05 eV.", "The sums count the calculated bands' states within 1.2 eV of the band edges, with BoltzTraP2's limit on the Fermi function's argument (fd._FD_XMAX) set to 60. For the second set, our script finds the mean squared velocity at each energy in bins of 0.005 meV, on up to eight randomly shifted k-meshes.", "BoltzTraP2 interpolated the bands from 385 k-points that symmetry leaves distinct, and misses further points near the edges by about 4 meV. The crystal's lattice planes lie up to 12.9 Å apart, so each k-point near a band edge was put on a line of 12 across the zone, at right angles to those planes. As a check, the sums were repeated with lines of half as many, and with a Fourier series that is smoother from one line to the next, each time with other random shifts. That changes the given tables of Seebeck coefficients and conductivities by 2% or less, with a coefficient's size taken as at least 86 μV/K and at most 500. The values along an axis are null wherever it conducts under 2% as well as the best, since the fit's errors of a few meV can exceed the bands' own dispersion along it.", "The undoped crystal's own electrons and holes change the coefficient by 10 μV/K or more up to 10¹⁸ per cm³ at 900 K, and the second set's often at heavier doping and lower temperature too. Those values hang on the gap, and on giving electrons and holes the same relaxation time.", "The undoped values hang on the gap, and the coefficient above all on the assumption that electrons and holes have the same relaxation time. At 600 and 900 K the two sets disagree even in its sign, so the bands alone don't settle it. At 600 K they hold only for a perfect crystal, since a real one's defects can outnumber so few carriers. At 300 K so few carriers cross the gap that they aren't given.", "The values without an axis are for grains of all orientations side by side. It can conduct under 5% as well along a and along b as it does at best, so the coefficient there is of little use, and a few carriers of the other sign can set it.", "The remaining notes are on the crystal's structure and ground state.", "At its size, the gap in r²SCAN+rVV10 is typically 20 to 40% too narrow, by our tests, and can be under half the real one."]}, "run_times": {"this_property": ["r²SCAN single point, 2 runs (14 atoms): 12 s (24 k-points) and 26 s (120 k-points) on 4 vCPUs (AMD EPYC).", "r²SCAN single point with band energies (14 atoms, 60 k-points, bands at 91 k-points): 16 s on 16 vCPUs (AMD EPYC).", "r²SCAN single point with band energies (14 atoms, 60 k-points, bands at 17 k-points): 20 s on 4 vCPUs (AMD EPYC).", "r²SCAN+SOC single point with band energies, 7 runs (14 atoms, 48 k-points): from 17 s (bands at 8 k-points) to 65 s (bands at 56 k-points) on 16 vCPUs, summing to 3.7 min.", "Gaussian-process model of a hybrid's correction to the bands, 3 runs: 1 to 2 s each on 4 vCPUs (Intel Xeon), summing to 5 s.", "HSE06+SOC single point with band energies, 5 runs (14 atoms, 18 k-points, bands at 6 k-points, light settings): 74 to 99 s each on 32 vCPUs (AMD EPYC), summing to 7.5 min.", "r²SCAN+SOC single point with band energies, 3 runs (14 atoms, 48 k-points): from 98 s to 1.8 min (both of those: bands at 54 k-points) on 16 vCPUs (Intel Xeon), summing to 5.0 min.", "BoltzTraP2, band interpolation and Boltzmann transport, 3 runs (14 atoms, 10 bands): from 9 s (385 irreducible k-points) to 10 s (298 irreducible k-points) on 4 vCPUs (AMD EPYC), summing to 28 s.", "Together these used 6.5 vCPU-hours."]}}